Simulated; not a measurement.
{"formula": "AgCrPuO6", "space_group": "P-31c", "property": "electric field gradients and quadrupole couplings", "method": {"name": "r²SCAN+U (U = 1 eV on Cr and 1 eV on Pu)", "program": "dft", "known_error": "In our tests on 74 crystals, none a known magnet or with a U, 83 quadrupole couplings lay typically 10% from the measured ones, but small ones can be far off, and in four salts with nearly degenerate d orbitals Fe's Mössbauer splittings were mostly 1.6 to 3 times too large."}, "notes": ["The gradients are for atoms at rest. Vzz is the tensor's principal value of largest size. A coupling is the size of eQVzz/h, for the isotope's tabulated quadrupole moment Q (Stone, IAEA, INDC(NDS)-0833, 2021).", "Spin–orbit coupling is left out, which can move the gradients at and beside Pu. In our tests it moved some heavy elements' by next to nothing, and Bi's in Bi₂Se₃ by over half.", "The gradients are those of the magnetic state, whose order, uneven filling of the orbitals or slight distortion can give a site a gradient or an asymmetry that the structure's symmetry forbids. Where it makes a site's atoms differ, the largest is given. An NQR line leaves out the hyperfine field of that order, which would split it.", "The remaining notes are on the crystal's structure and ground state.", "r²SCAN+U can choose the wrong magnetic order, or give one to a crystal that really has none."], "caution": "Some of these results are doubtful; see the notes after them.", "structure": {"cell": {"a": 5.241, "c": 9.451}, "sites": [["Ag", "2b", 0, 0, 0], ["Cr", "2c", "1/3", "2/3", 0.25], ["Pu", "2d", "2/3", "1/3", 0.25], ["O", "12i", 0.0119, 0.3695, 0.1387]], "relaxed_in": "r²SCAN+U (U = 1 eV on Cr and 1 eV on Pu)", "starting_structure": "a calculated one from the Alexandria database"}, "values": {"sites": {"Ag": {"Vzz_1e21_V_per_m2": 0.94, "asymmetry": 0.0}, "Cr": {"Vzz_1e21_V_per_m2": -1.98, "asymmetry": 0.0, "isotope": "53Cr", "quadrupole_coupling_size_MHz": 7.19, "highest_NQR_line_MHz": 3.59}, "Pu": {"Vzz_1e21_V_per_m2": null}, "O": {"Vzz_1e21_V_per_m2": -4.92, "asymmetry": 0.34, "Vzz_axis": "at 76° to its shortest bond (to Cr)", "isotope": "17O", "quadrupole_coupling_size_MHz": 3.05, "highest_NQR_line_MHz": 0.894}}}, "ground_state": {"method": "r²SCAN+U", "program": "dft", "energy_above_hull_meV_per_atom": 208, "magnetic_order": "ferrimagnetic"}, "notes_on_the_results": {"notes": ["In 10²¹ V/m², Vzz comes out as +26.0 (asymmetry 0.00) at Pu. That isn't given as a value, since the f shell may be partly filled, and this calculation can't be relied on for which of its orbitals are filled.", "By Löwdin's projections, O's p orbital along the axis of Vzz holds 1.64 electrons, and the two across it 1.54 each on average. These counts move charge from anions to cations, so they compare only between sites with like neighbours, and to about 0.03 electron. In our tests an imbalance of under 0.2 electron followed the gradient poorly.", "At Ag and Cr, a coarser mesh of k-points may change the gradient by up to a quarter, or by 0.04 × 10²¹ V/m² where it is small.", "The remaining notes are on the crystal's structure and ground state.", "The ground state's moments on plutonium are the spins alone, without the orbital moments that spin–orbit coupling brings. The real moments on plutonium, and their order, may be quite different, or they may vanish.", "The electrons with a U may settle in several states, and this is the lowest that a search found in this cell.", "The crystal comes out as a metal with its U, which suits insulators: a U favours moments, and an order of charges or orbitals that would open a gap can be missed."]}, "run_times": {"this_property": ["r²SCAN+U single point with electric field gradients, 2 runs (18 atoms, spin-polarised): 64 s (600 k-points) and 97 s (1,008 k-points) on 16 vCPUs (Intel Xeon).", "r²SCAN+U single point (18 atoms, 600 k-points, spin-polarised): 80 s on 16 vCPUs (Intel Xeon).", "Together these used 64 vCPU-minutes."]}}